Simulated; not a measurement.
{"formula": "FeSbTe", "space_group": "P2/m", "property": "magnetocrystalline anisotropy and orbital moments", "method": {"name": "r²SCAN with spin–orbit coupling, in the projected form, by second variation, summed by tetrahedra, without the spins' canting", "program": "dft", "known_error": "On 20 ferromagnetic metals in our tests, given their measured structures and orders, it had the measured easy direction for 16 and the anisotropy constant within a factor of two for 10, but another order can reverse its sign. r²SCAN has no unique form for spins that can tilt. On 60 random magnets with small cells, in the DFT code but with smearing, older PAW data and coarser k-meshes, the spin–orbit part in its multicollinear form, which we trust less, differed from the projected form's by a median of 21%, and had the other sign for 6."}, "notes": ["The anisotropy is for 0 K, and includes the dipolar energy. We haven't tested the orbital moments against measurements.", "The remaining notes are on the crystal's structure and ground state.", "r²SCAN can give a metal moments that are too large, or that the real one lacks, and can choose the wrong order."], "caution": "The crystal's structure or ground state is in some doubt; see the notes after the results.", "structure": {"cell": {"a": 5.499, "b": 3.73, "c": 6.461, "beta": 90.91}, "sites": [["Fe", "1a", 0, 0, 0], ["Fe", "1h", 0.5, 0.5, 0.5], ["Sb", "2m", 0.2042, 0, 0.6392], ["Te", "2n", 0.2904, 0.5, 0.1475]], "relaxed_in": "r²SCAN", "starting_structure": "a calculated one from the Materials Project"}, "values": {"anisotropy_constant_MJ_per_m3": 1.92, "anisotropy_energy_meV_per_magnetic_atom": 0.79, "easy_axis": "[1 0 −0.36]", "hard_axis": "[0.52 0 1]", "direction_is_clear_of_the_k_point_error": true, "orbital_moments_μB": {"spins along [1 0 −0.36]": {"Fe1": 0.104, "Fe2": 0.109}, "spins along b": {"Fe1": 0.086, "Fe2": 0.098}}}, "ground_state": {"method": "r²SCAN", "program": "dft", "energy_above_hull_meV_per_atom": 106, "magnetic_order": "ferrimagnetic"}, "notes_on_the_results": {"notes": ["In the calculated order, spins are parallel out to 3.73 Å, and opposed in all of the Fe1–Fe2 pairs at 4.60 Å and in all at 4.66 Å. An element's sites are numbered as they come in the structure. The real crystal's pattern can be another.", "Spin–orbit coupling is added to the collinear state by second variation. In r²SCAN the spin moments within atomic spheres are Fe1 2.27, Fe2 −1.91 μB.", "The easiest direction is [1 0 −0.36]. Spins along b cost 0.79 meV per magnetic atom more, and along [0.52 0 1], the hardest, 1.10. The barrier between the first two is K = 1.92 MJ/m³, to within about 0.05 from the k-points and how they are summed.", "In meV per magnetic atom, the energy along b less that along [1 0 −0.36] is made of +0.79 from spin–orbit coupling in second variation with smearing, +0.02 from removing the smearing and −0.01 from the dipolar fields between the atoms (without a sample's shape). Half the change in each element's spin–orbit energy is Fe +0.10, Sb +0.19, Te +0.46. That splits what two elements cause together equally between them, and would add up to the first part if second order were exact.", "Orbital moments are means over a site's atoms, projected on orthogonalised (Löwdin) atomic orbitals, in second variation, and positive where parallel to the atom's spin.", "The dipolar part is summed over the spin density of the run without spin–orbit coupling. It leaves out each atom's field on itself, taking an atom to be all the points that lie nearest to it. With touching spheres as the atoms, it would be −0.02 meV per magnetic atom, in place of −0.01.", "In its projected form, r²SCAN sees the spin density only along the direction that is being tested, so a tilt of the spins away from that direction has no exchange field. Symmetry lets the spins cant when they lie along some of these directions. The projected form leaves out the energy of that canting, which can exceed the whole anisotropy, and reverse its sign.", "The finest k-mesh has 2,400 points. The directions' energies are summed on it by tetrahedra, which have no smearing but converge more slowly with the k-mesh. The density, the spin and orbital moments and the elements' shares have a Gaussian smearing of 0.1 eV. The PAW data and the cutoff, of 561 eV, are the defaults of the DFT code.", "The remaining notes are on the crystal's structure and ground state.", "Another structure of this formula, one from the Materials Project in space group P2_1/c, lies 23 meV per atom below the crystal."]}, "run_times": {"this_property": ["r²SCAN single point (6 atoms, 300 k-points, spin-polarised): 33 s on 4 vCPUs (Intel Xeon).", "NumPy and SciPy, dipolar sum over the spin density: 3 s on 4 vCPUs (Intel Xeon).", "r²SCAN single point with force-theorem magnetic anisotropy, continued from the converged state (6 atoms, 300 k-points, 2,400-point k-mesh for the non-self-consistent bands, spin-polarised): 4.7 min on 4 vCPUs (Intel Xeon).", "Together these used 21 vCPU-minutes."]}}